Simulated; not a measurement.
{"formula": "ErSi2", "space_group": "P6/mmm", "property": "relaxed structure and ground state", "method": {"name": "B3LYP", "program": "our DFT code", "in_general": "The crystal is relaxed with density functional theory in our DFT code, a plane-wave PAW code, using B3LYP, a hybrid functional that was fitted to molecules, with a fifth of exact exchange, with spin. DFT starts from a learned potential's guess (PET-MAD or PET-OMat) where that lies near the starting structure, and from the starting structure too where the guess goes far. A few collinear magnetic orders are tried wherever a moment survives, and the relaxation keeps the starting symmetry unless such an order lowers it. All this is at 0 K, for perfectly ordered crystals, without zero-point energy, spin–orbit coupling, a Hubbard U or long-range dispersion forces. Here r²SCAN relaxes each crystal first and searches its magnetic orders. B3LYP then relaxes it again on a coarser k-mesh, and its energy is corrected to the usual mesh by the change that r²SCAN shows between the two. In HSE06, where we tested it, that leaves an error of about 2 meV per atom in an insulator, and up to 20 in a metal. Where both functionals give a crystal no moments and a gap of over 0.15 eV, and r²SCAN shows that the coarser mesh displaces its structure, that is corrected in the same way.", "caveats": ["Holding 4f in the core can leave false steps in formation energy against La and Lu, which keep it in the valence. We haven't measured them in B3LYP. A frozen 4f shell overstates the lanthanides' contraction. In our r²SCAN tests against measured cells, insulators' volumes were typically 2% too large with Pr or Nd and 1 to 2% too small with Dy to Tm, against 0.5% too large with Y, La or Lu.", "The real crystal lacks some of its Si. This is the ideal structure, with none missing.", "Our PAW files hold the 4f electrons of Er in the core, as those of a trivalent ion, so its 4f moments and levels are left out unless a method treats that shell by name."]}, "notes": ["Er is calculated as trivalent, with its 4f electrons held in the core, so their moment and levels are left out. Its PAW file is pslibrary's, regenerated by Quantum ESPRESSO 7.5's atomic code with an added f projector that was set by agreement with VASP.", "Holding 4f in the core can leave false steps in formation energy against La and Lu, which keep it in the valence. We haven't measured them in B3LYP. A frozen 4f shell overstates the lanthanides' contraction. In our r²SCAN tests against measured cells, insulators' volumes were typically 2% too large with Pr or Nd and 1 to 2% too small with Dy to Tm, against 0.5% too large with Y, La or Lu.", "B3LYP began from r²SCAN's result, and ran on a coarser k-mesh. Its energy is corrected to the usual mesh by the change that r²SCAN shows between the two, which in a metal leaves it uncertain by 5 to 20 meV per atom."], "structure": {"cell": {"a": 4.095, "c": 3.98}, "sites": [["Er", "1a", 0, 0, 0], ["Si", "2d", "1/3", "2/3", 0.5]], "relaxed_in": "B3LYP", "starting_structure": "a calculated one from the Materials Project", "before_relaxation": {"space_group": "P6/mmm", "cell": {"a": 4.07, "c": 3.862}, "sites": [["Er", "1a", 0, 0, 0], ["Si", "2d", "1/3", "2/3", 0.5]]}}, "values": {"volume_Å3_per_atom": 19.27, "density_g_per_cm3": 6.42, "band_gap_eV": 0.0, "magnetic_order_without_4f_moments": "none"}, "notes_on_the_results": {"notes": ["Relaxed ErSi₂: space group P6/mmm, 3 atoms in the primitive cell, 19.27 Å³ per atom, 6.42 g/cm³", "Neighbours: Er has 12 Si at 3.09 Å. Si has 3 Si at 2.36 Å and 6 Er at 3.09 Å. The shortest Er–Er distance is 3.98 Å.", "Formation energy: −0.277 eV per atom, from hcp Er (space group P6_3/mmc) and Si (space group Fd-3m).", "Magnetism: no moments. Er's 4f moment is left out, since its 4f electrons are held in the core. No lower state with moments came from a search in r²SCAN.", "r²SCAN had relaxed the crystal to 18.49 Å³ per atom.", "Band gap (B3LYP): none, so it is a metal."]}, "run_times": {"this_calculation": ["The learned potential PET-OMat, first guess at the structure, which DFT may not use (3 atoms): 8 s on 4 vCPUs (AMD EPYC).", "Our DFT code, r²SCAN single point, 13 runs: from 4 s (3 atoms, 6×6×6 k-mesh, spin-polarised) to 21 s (3 atoms, 4,352 k-points) on 4 vCPUs, summing to 1.9 min.", "Our DFT code, r²SCAN relaxation, 2 runs (3 atoms, 6 steps): 7 s (810 k-points) and 18 s (4,352 k-points) on 4 vCPUs (Intel Xeon).", "Our DFT code, B3LYP relaxation (3 atoms, 8×8×8 k-mesh, 5 steps): 99 s on 16 vCPUs (Intel Xeon).", "Together these used 36 vCPU-minutes."]}}